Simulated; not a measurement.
{"formula": "Lu2MnSe4", "space_group": "Fd-3m", "property": "effective masses", "method": {"name": "r²SCAN+rVV10 without spin–orbit coupling or phonons, as the bare bands' conductivity masses, averaged over each edge's carriers at 300 K", "program": "The DFT code and BoltzTraP2 26.3.1", "known_error": "We have no test on magnets, whose masses depend strongly on the functional."}, "notes": ["The distance to the next band is the least at one k-point, among the states within 0.1 eV of the edge.", "The masses are averaged over magnetic domains.", "The moments are held in their order, which a real crystal may have lost at 300 K. Another order, even of nearly the same energy, can halve or double a heavy mass.", "The remaining notes are on the crystal's structure and ground state.", "Without a U, the gap in r²SCAN+rVV10 of a compound with moments on an open d shell can be several times too narrow.", "r²SCAN+rVV10 can choose the wrong magnetic order, or give one to a crystal that really has none."], "structure": {"origin_choice": 2, "cell": {"a": 11.35}, "sites": [["Lu", "16c", 0, 0, 0], ["Mn", "8b", 0.375, 0.375, 0.375], ["Se", "32e", 0.2457, 0.2457, 0.2457]], "relaxed_in": "r²SCAN+rVV10", "starting_structure": "a calculated one from the Materials Project"}, "values": {"electron_mass_mₑ": 0.48, "electron_density_of_states_mass_mₑ": 0.46, "effective_density_of_conduction_states_at_300_K_per_cm3": 7.7e+18, "distance_to_the_next_conduction_band_of_its_spin_eV": 0.3, "hole_mass_mₑ": 0.88, "hole_density_of_states_mass_mₑ": 1.3, "effective_density_of_valence_states_at_300_K_per_cm3": 3.8e+19, "distance_to_the_next_valence_band_of_its_spin_eV": 0.0}, "ground_state": {"method": "r²SCAN+rVV10", "program": "dft", "energy_above_hull_meV_per_atom": 9, "magnetic_order": "antiferromagnetic"}, "notes_on_the_results": {"notes": ["The magnetic cell is twice as large as the crystal's primitive cell. That folds the bands, so the next band can be the same one, brought from another wavevector."]}, "run_times": {"this_property": ["r²SCAN+rVV10 single point with band energies, 10 runs (28 atoms, 64 k-points, spin-polarised): from 59 s (bands at 24 k-points) to 4.6 min (bands at 160 k-points) on 16 vCPUs (AMD EPYC), summing to 29 min.", "BoltzTraP2, band interpolation and Boltzmann transport (28 atoms, 14 bands, 551 irreducible k-points): 7 s on 4 vCPUs (Intel Xeon).", "Together these used 7.8 vCPU-hours."]}}